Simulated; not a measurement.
{"formula": "CaYNi2Al4", "space_group": "Amm2", "property": "relaxed structure and formation energy", "method": {"name": "r²SCAN", "program": "dft", "known_error": "On alloys and other crystals with few anions or none in our tests, it missed measured formation enthalpies by 0.05 eV per atom and volumes by 1.5% on average. Its competing phases and elements may have used one too. Put on one zero, their energies agreed within 0.13 meV per atom in nine of ten, but about one magnetic run in fifty ended in another state."}, "notes": ["A learned potential took the relaxation's first steps, and DFT finished it. No distortion of lower symmetry was looked for, except any that an order of spins or orbitals brings, so the crystal may be unstable against one.", "The hull is built from a list of measured and predicted phases of these elements, in the same method. Most of those were relaxed by a learned potential and then loosely by DFT, which in a few left the potential's cell as it was.", "In our tests the cohesive energies of 22 transition metals missed by 0.4 eV per atom on average, and a compound carries its elements' errors in proportion.", "The states at the Fermi level are averaged over about 0.1 eV.", "A label such as Ni1 counts that element's sites, in the structure's order.", "Our list of phases has no other structure of this formula, so none was compared."], "structure": {"cell": {"a": 6.955, "b": 4.029, "c": 10.326}, "sites": [["Ca", "2a", 0, 0, 0], ["Y", "2b", 0.5, 0, 0.11], ["Ni", "2a", 0, 0, 0.2716], ["Ni", "2b", 0.5, 0, 0.8366], ["Al", "4c", 0.1942, 0, 0.7221], ["Al", "4c", 0.3082, 0, 0.3887]], "relaxed_in": "r²SCAN", "before_relaxation": {"source": "a calculated one from the Open Quantum Materials Database", "space_group": "Amm2", "cell": {"a": 6.982, "b": 4.063, "c": 10.247}, "sites": [["Ca", "2a", 0, 0, 0], ["Y", "2b", 0.5, 0, 0.1155], ["Ni", "2a", 0, 0, 0.274], ["Ni", "2b", 0.5, 0, 0.8403], ["Al", "4c", 0.1951, 0, 0.7197], ["Al", "4c", 0.3068, 0, 0.3973]]}}, "values": {"formation_energy_eV_per_atom": -0.582, "energy_above_hull_meV_per_atom": 9, "cohesive_energy_eV_per_atom": 4.32, "band_gap_eV": 0.0, "states_at_fermi_level_per_eV_per_atom": 0.5, "unenhanced_sommerfeld_coefficient_mJ_per_K2_per_mol_of_atoms": 1.17, "density_g_per_cm3": 4.07, "volume_Å3_per_atom": 18.08, "magnetic_order": "none", "dimensions_of_bonding": 3, "is_polar": true, "nearest_neighbours_Å": {"Ni–Al": 2.43, "Ca–Ni": 2.8, "Y–Ni": 2.82}, "neighbours": {"Ca": "3 Ni (1 at 2.80 and 2 at 3.10 Å), 10 Al (4 at 3.16, 2 at 3.17 and 4 at 3.34 Å) and 2 Y at 3.66 Å", "Y": "3 Ni (1 at 2.82 and 2 at 3.09 Å), 10 Al (4 at 3.15, 2 at 3.17 and 4 at 3.33 Å) and 2 Ca at 3.66 Å", "Ni1": "6 Al (2 at 2.46 and 4 at 2.48 Å) and 3 Ca (1 at 2.80 and 2 at 3.10 Å)", "Ni2": "6 Al (2 at 2.43 and 4 at 2.47 Å) and 3 Y (1 at 2.82 and 2 at 3.09 Å)", "Al1": "3 Ni (1 at 2.43 and 2 at 2.48 Å), 3 Al (1 at 2.70 and 2 at 2.76 Å), 2 Y at 3.15 Å and 3 Ca (1 at 3.17 and 2 at 3.34 Å)", "Al2": "3 Ni (1 at 2.46 and 2 at 2.47 Å), 3 Al (1 at 2.67 and 2 at 2.76 Å), 2 Ca at 3.16 Å and 3 Y (1 at 3.17 and 2 at 3.33 Å)"}, "lowest_mixture_of_other_formulas": [{"formula": "CaNiAl2", "space_group": "Cmcm", "share_of_atoms": 0.5, "formation_energy_eV_per_atom": -0.5, "structure_is_by_analogy": true}, {"formula": "YNiAl2", "space_group": "Cmcm", "share_of_atoms": 0.5, "formation_energy_eV_per_atom": -0.681, "structure_is_from": "the Materials Project"}], "energy_above_that_mixture_meV_per_atom": 9}, "notes_on_the_results": {"notes": ["The formation energy is relative to fcc Ca, hcp Y (ferromagnetic in r²SCAN, unlike the real metal; the moments lower that metal by about 40 meV per Y atom), ferromagnetic fcc Ni and fcc Al.", "No lower state came from starting with parallel spins."]}, "run_times": {"relaxation_and_ground_state": ["The learned potential PET-OMat, first guess at the structure, which DFT may not use (8 atoms): 21 s on 4 vCPUs (AMD EPYC).", "r²SCAN single point, 5 runs (8 atoms): from 12 s (72 k-points, spin-polarised) to 34 s (600 k-points) on 4 vCPUs (AMD EPYC), summing to 1.7 min.", "r²SCAN relaxation (8 atoms, 300 k-points, 6 steps): 12 s on 16 vCPUs (AMD EPYC).", "r²SCAN single point with band energies (8 atoms, 288 k-points, bands at 286 k-points): 18 s on 16 vCPUs (AMD EPYC).", "Together these used 16 vCPU-minutes."]}}